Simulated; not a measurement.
{"material": "Os on CdSe(10-10)", "family": "semiconductors under one contact", "design": {"semiconductor": "CdSe", "face": "(10-10)", "contact": "Os"}, "name": "Os on CdSe(10-10)", "semiconductor": "CdSe", "semiconductor_face": "(10-10)", "contact": "Os", "contact_structure": "hcp", "contact_space_group": "P6_3/mmc", "spin": "none, so any magnetic order is left out", "terminating_element": null, "segregated_element": null, "method": "Periodic cells of alternating semiconductor and contact, each with two interfaces and its own orientation of the contact, which takes the strain. The learned potential PET-MAD chose each cell's endings and arrangement. Our DFT code then relaxed all but the semiconductor's middle in r²SCAN (PAW, 480 eV). A barrier joins r²SCAN's Fermi level to the bulk's HSE06 band edges through the electrostatic potential in that middle, with spin–orbit coupling in the valence edge. It and the interface energy are means of the cell's two interfaces. The interface energy is against the bulk semiconductor and the strained contact, whose strain energy is the learned potential's, at the chemical potentials given, which are in the middle of any range that is left free, and against the pure element for any added atoms. That with no reservoir has each cell at the potentials that favour it least, of those that the two crystals allow. A relaxation has settled once its forces are under 0.12 eV/Å and the next step promises under 0.03 eV, or once they are under 0.35 eV/Å and two steps have gained under 0.03 eV.", "check_against_measurements": {"summary": "The calculated electron barriers were compared with 84 published values, for cleanly laid metals and a few silicides on 16 semiconductors, and their difference between two semiconductors under one contact was 0.42 eV off (root mean square), or 0.38 eV without two partly finished cases. Diamond, SiC, GaN and ZnO were then set aside, as their barriers had been 0.6 to 1.2 eV off in separate checks of changing the contact, and on the other eleven it was 0.30 eV off, against 0.58 eV for predicting none, with barriers that were 0.16 eV too low on average, and nearly 0.4 eV on ZnS, ZnTe and CdTe. The difference between two contacts on one III–V crystal was worse than predicting none, and so was that between two nitrides or other such compounds on Si or Ge. On Ge, counting a later comparison, six of the seven contacts that were calculated under 0.35 eV measure 0.49 to 0.60. The ordered alloys, InAs, GaSb, AlSb, AlP, BP, BAs, BeTe, CdSe, the polar faces of CdS, compound contacts on any of these but Si and Ge, hole barriers, interface energies and the effect of changing the face are unchecked.", "properties": {"electron barrier": {"bar": "missed, with an error in a change of 0.42 eV, against a bar of 0.40 and 1.50 for predicting no change, once two partly finished cases are counted", "least_change_taken_as_resolved": "0.45 eV"}}, "failed": {"a barrier's change between two contacts on one III–V crystal": "an error in a change of 0.22 eV, against a bar of 0.40 and 0.17 for predicting no change", "a barrier's change between two nitrides or other such compounds on Si or Ge": "an error in a change of 0.36 eV, against a bar of 0.40 and 0.26 for predicting no change"}}, "notes": ["every interface is clean and at 0 K; the search lets the outer 3 to 4 Å of each crystal mix, which for a reactive metal can take up most or all of the contact, as that may be only 11 Å thick", "the search is short and can miss the lowest arrangement, and the barriers have no image lowering or band bending", "the k-mesh is shifted to leave out the zone's centre, so states at a band's very edge aren't sampled; a negative barrier means that the Fermi level lies in the band, and its size is rough", "VASP supplied the band edges' small steps from the k-mesh to the true extrema, and the spin–orbit shift"], "caution": "Some of these results are doubtful; see the notes after them.", "electron_barrier_eV": -0.45, "hole_barrier_eV": 1.87, "hse06_band_gap_eV": 1.41, "interface_energy_J_per_m2": 2.09, "interface_energy_with_no_reservoir_J_per_m2": 2.49, "values_are": "means over the cells", "cells_without_a_result": 0, "barrier_standard_error_eV": 0.1, "barrier_standard_error_is": "from the 0.14 eV by which such a contact's cells usually scatter", "chemical_potentials_against_the_elements_eV": {"Cd": -0.76, "Se": -0.76, "Os": 0.0}, "cells": [{"contact_face": "(10-11)", "contact_strains_percent": [-0.1, -2.0], "area_angstrom2": 92.4, "formula": "Cd35Os98Se42", "electron_barrier_eV": -0.45, "hole_barrier_eV": 1.87, "interface_energy_J_per_m2": 2.23, "rough_electron_barriers_at_the_semiconductors_upper_and_lower_faces_from_the_field_in_its_middle_eV": [-0.31, -0.59], "depth_of_the_deepest_atom_whose_bonding_differs_from_the_bulks_angstrom": 4.0, "k_mesh": [4, 2, 1], "largest_force_eV_per_angstrom": 0.038, "relaxation_settled": true, "thickest_mixed_layer_angstrom": 0.0, "contact_atoms": 98, "contact_atoms_over_3.6_angstrom_from_the_semiconductors": 67, "structure_from_the_learned_potential": {"lattice_angstrom": [[4.346, 7.089, 0.0], [-8.692, 7.089, 0.0], [2.453, -4.459, 38.357]], "species": ["Os", "Os", "Os", "Os", "Os", "Os", "Os", "Os", "Os", "Os", "Os", "Os", "Os", "Os", "Os", "Os", "Os", "Os", "Os", "Os", "Os", "Os", "Os", "Os", "Os", "Os", "Os", "Os", "Se", "Se", "Se", "Se", "Se", "Cd", "Cd", "Se", "Se", "Se", "Cd", "Cd", "Cd", "Cd", "Se", "Cd", "Se", "Cd", "Se", "Cd", "Se", "Cd", "Se", "Cd", "Se", "Cd", "Se", "Cd", "Se", "Cd", "Se", "Cd", "Se", "Cd", "Se", "Cd", "Se", "Cd", "Se", "Cd", "Se", "Cd", "Se", "Cd", "Se", "Cd", "Se", "Cd", "Se", "Cd", "Se", "Cd", "Se", "Cd", "Se", "Cd", "Se", "Cd", "Se", "Cd", "Se", "Cd", "Cd", "Se", "Se", "Se", "Cd", "Cd", "Se", "Cd", "Cd", "Se", "Se", "Se", "Se", "Se", "Se", "Os", "Os", "Os", "Os", "Os", "Os", "Os", "Os", "Os", "Os", "Os", "Os", "Os", "Os", "Os", "Os", "Os", "Os", "Os", "Os", "Os", "Os", "Os", "Os", "Os", "Os", "Os", "Os", "Os", "Os", "Os", "Os", "Os", "Os", "Os", "Os", "Os", "Os", "Os", "Os", "Os", "Os", "Os", "Os", "Os", "Os", "Os", "Os", "Os", "Os", "Os", "Os", "Os", "Os", "Os", "Os", "Os", "Os", "Os", "Os", "Os", "Os", "Os", "Os", "Os", "Os", "Os", "Os", "Os", "Os"], "cartesian_positions_angstrom": [[-1.088, 2.835, -15.051], [-1.711, 7.899, -15.042], [-4.816, 11.962, -15.024], [0.771, 8.915, -15.041], [-4.19, 6.888, -15.025], [-6.674, 5.878, -15.01], [1.395, 3.849, -14.987], [1.77, 6.47, -14.721], [-3.205, 4.447, -14.723], [-1.338, 10.519, -14.698], [-6.293, 8.498, -14.676], [-0.701, 5.447, -14.676], [-3.814, 9.505, -14.659], [-0.075, 0.385, -14.649], [2.397, 8.431, -13.01], [-0.052, 7.437, -13.003], [-5.021, 5.388, -12.993], [-5.65, 10.457, -12.975], [-2.526, 6.382, -12.969], [-3.18, 11.463, -12.95], [0.547, 2.358, -12.923], [-1.562, 3.914, -12.726], [0.316, 10.034, -12.696], [-2.135, 8.988, -12.689], [3.417, 5.974, -12.656], [-4.592, 7.993, -12.645], [-7.137, 6.957, -12.636], [0.912, 4.969, -12.625], [1.59, 6.921, -11.133], [-6.329, 8.798, -11.137], [-0.095, 3.583, -10.833], [-3.74, 12.658, -10.8], [-2.92, 7.584, -10.792], [-1.506, 10.714, -10.613], [-3.163, 4.566, -10.575], [2.226, 4.232, -8.361], [-2.111, 11.233, -8.088], [-2.179, 4.43, -8.124], [-2.218, 7.037, -7.93], [-6.587, 6.739, -7.85], [2.185, 6.754, -7.959], [0.103, 10.582, -6.808], [0.043, 7.925, -6.961], [-4.462, 10.639, -6.869], [-4.443, 7.95, -6.923], [0.15, 3.592, -6.91], [-0.038, 0.868, -6.973], [0.0, 7.088, -4.391], [0.0, 4.424, -4.391], [-4.346, 7.088, -4.391], [-4.346, 4.424, -4.391], [-4.346, 14.177, -4.391], [-4.346, 11.513, -4.391], [-2.173, 3.544, -3.136], [2.173, 7.968, -3.136], [-2.173, 10.633, -3.136], [-2.173, 7.968, -3.136], [-6.519, 10.633, -3.136], [-6.519, 7.968, -3.136], [2.173, 7.088, -0.627], [2.173, 4.424, -0.627], [-2.173, 7.088, -0.627], [-2.173, 4.424, -0.627], [-6.519, 7.088, -0.627], [-2.173, 11.513, -0.627], [0.0, 3.544, 0.627], [0.0, 0.879, 0.627], [0.0, 10.633, 0.627], [0.0, 7.968, 0.627], [-4.346, 10.633, 0.627], [-4.346, 7.968, 0.627], [-4.346, 14.177, 3.136], [-4.346, 11.513, 3.136], [0.0, 7.088, 3.136], [0.0, 4.424, 3.136], [-4.346, 7.088, 3.136], [-4.346, 4.424, 3.136], [-6.519, 10.633, 4.391], [-6.519, 7.968, 4.391], [-2.173, 3.544, 4.391], [2.173, 7.968, 4.391], [-2.173, 10.633, 4.391], [-2.173, 7.968, 4.391], [-6.466, 7.066, 6.88], [-2.27, 11.493, 6.997], [2.169, 7.014, 6.871], [2.212, 4.385, 6.892], [-2.178, 7.06, 6.819], [-2.333, 4.393, 6.927], [-0.138, 10.296, 7.88], [-0.082, 3.499, 7.884], [-4.282, 8.06, 8.072], [0.016, 0.878, 8.053], [-0.039, 7.717, 8.253], [-4.431, 10.77, 8.493], [-3.499, 7.283, 10.406], [0.769, 4.096, 10.351], [-0.388, 6.456, 10.634], [0.225, 1.091, 10.663], [-4.74, 12.469, 10.731], [-1.794, 9.554, 11.004], [-2.659, 4.634, 11.087], [-5.73, 8.958, 11.18], [1.72, 8.342, 11.381], [-5.825, 5.419, 11.371], [-3.326, 13.208, 12.799], [-0.167, 9.158, 12.856], [-5.082, 7.206, 12.847], [0.492, 4.098, 12.862], [-2.63, 8.169, 12.918], [-1.973, 3.118, 12.906], [2.933, 5.121, 12.93], [-4.108, 4.724, 13.14], [-2.261, 10.759, 13.159], [-7.232, 8.77, 13.188], [-1.608, 5.724, 13.18], [0.873, 6.714, 13.208], [3.328, 7.752, 13.243], [-4.745, 9.808, 13.253], [-5.955, 5.658, 14.863], [-0.979, 7.682, 14.888], [-3.475, 6.659, 14.898], [-4.076, 11.742, 14.906], [-0.352, 2.623, 14.912], [2.103, 3.636, 14.926], [1.495, 8.701, 14.926], [-0.604, 10.306, 15.202], [0.012, 5.234, 15.238], [-8.044, 7.256, 15.241], [-5.573, 8.277, 15.246], [-3.082, 9.274, 15.253], [-2.462, 4.22, 15.252], [2.503, 6.245, 15.265], [-4.28, 5.09, 17.02], [-1.163, 1.046, 17.033], [-2.403, 11.168, 17.016], [0.694, 7.12, 17.029], [-4.891, 10.158, 17.024], [-1.791, 6.106, 17.023], [-7.376, 9.142, 17.037], [-3.272, 2.644, 17.36], [-4.509, 12.769, 17.365], [-1.405, 8.719, 17.36], [1.695, 4.667, 17.371], [-3.892, 7.703, 17.357], [-0.786, 3.658, 17.369], [-6.371, 6.688, 17.355], [-0.739, 10.623, 19.114], [2.364, 6.576, 19.11], [-3.222, 9.611, 19.11], [-0.122, 5.564, 19.117], [-5.707, 8.596, 19.108], [-2.605, 4.551, 19.114], [-8.187, 7.586, 19.112], [0.259, 8.18, 19.465], [-5.327, 11.214, 19.458], [-2.223, 7.167, 19.46], [0.879, 3.116, 19.462], [-4.706, 6.15, 19.461], [-1.604, 2.105, 19.463], [-2.84, 12.226, 19.457], [-1.554, 9.077, 21.217], [1.544, 5.024, 21.204], [-4.039, 8.056, 21.21], [-0.938, 4.013, 21.212], [-6.52, 7.047, 21.207], [-3.419, 3.0, 21.22], [-4.66, 13.123, 21.197], [-0.556, 6.627, 21.555], [-6.141, 9.659, 21.538], [-3.039, 5.608, 21.556], [0.065, 1.559, 21.547], [-5.514, 4.599, 21.556], [1.926, 7.635, 21.535], [-3.656, 10.669, 21.544]]}, "structure_relaxed_in_r2scan": {"lattice_angstrom": [[4.346, 7.089, 0.0], [-8.692, 7.089, 0.0], [2.462, -4.488, 38.319]], "species": ["Os", "Os", "Os", "Os", "Os", "Os", "Os", "Os", "Os", "Os", "Os", "Os", "Os", "Os", "Os", "Os", "Os", "Os", "Os", "Os", "Os", "Os", "Os", "Os", "Os", "Os", "Os", "Os", "Se", "Se", "Se", "Se", "Se", "Cd", "Cd", "Se", "Se", "Se", "Cd", "Cd", "Cd", "Cd", "Se", "Cd", "Se", "Cd", "Se", "Cd", "Se", "Cd", "Se", "Cd", "Se", "Cd", "Se", "Cd", "Se", "Cd", "Se", "Cd", "Se", "Cd", "Se", "Cd", "Se", "Cd", "Se", "Cd", "Se", "Cd", "Se", "Cd", "Se", "Cd", "Se", "Cd", "Se", "Cd", "Se", "Cd", "Se", "Cd", "Se", "Cd", "Se", "Cd", "Se", "Cd", "Se", "Cd", "Cd", "Se", "Se", "Se", "Cd", "Cd", "Se", "Cd", "Cd", "Se", "Se", "Se", "Se", "Se", "Se", "Os", "Os", "Os", "Os", "Os", "Os", "Os", "Os", "Os", "Os", "Os", "Os", "Os", "Os", "Os", "Os", "Os", "Os", "Os", "Os", "Os", "Os", "Os", "Os", "Os", "Os", "Os", "Os", "Os", "Os", "Os", "Os", "Os", "Os", "Os", "Os", "Os", "Os", "Os", "Os", "Os", "Os", "Os", "Os", "Os", "Os", "Os", "Os", "Os", "Os", "Os", "Os", "Os", "Os", "Os", "Os", "Os", "Os", "Os", "Os", "Os", "Os", "Os", "Os", "Os", "Os", "Os", "Os", "Os", "Os"], "cartesian_positions_angstrom": [[-1.083, 2.832, -15.034], [-1.705, 7.903, -15.019], [-4.807, 11.955, -15.016], [0.779, 8.909, -15.024], [-4.182, 6.876, -15.017], [-6.668, 5.888, -14.988], [1.404, 3.854, -14.992], [1.776, 6.471, -14.695], [-3.206, 4.46, -14.687], [-1.329, 10.532, -14.672], [-6.3, 8.507, -14.646], [-0.706, 5.468, -14.651], [-3.809, 9.519, -14.623], [-0.08, 0.407, -14.626], [2.414, 8.402, -12.98], [-0.03, 7.411, -12.977], [-5.012, 5.369, -12.964], [-5.638, 10.428, -12.937], [-2.519, 6.373, -12.948], [-3.163, 11.451, -12.931], [0.554, 2.345, -12.916], [-1.545, 3.907, -12.726], [0.34, 9.987, -12.688], [-2.119, 8.977, -12.675], [3.433, 5.942, -12.66], [-4.592, 7.959, -12.632], [-7.12, 6.944, -12.615], [0.943, 4.927, -12.626], [1.597, 6.942, -11.104], [-6.291, 8.82, -11.098], [-0.102, 3.572, -10.825], [-3.746, 12.655, -10.786], [-2.895, 7.605, -10.769], [-1.48, 10.751, -10.639], [-3.17, 4.609, -10.616], [2.223, 4.231, -8.343], [-2.112, 11.257, -8.068], [-2.172, 4.436, -8.106], [-2.235, 7.037, -7.934], [-6.618, 6.763, -7.876], [2.158, 6.774, -8.064], [0.103, 10.583, -6.83], [0.037, 7.923, -6.954], [-4.447, 10.642, -6.892], [-4.466, 7.95, -6.912], [0.129, 3.592, -6.942], [-0.071, 0.869, -6.964], [0.0, 7.088, -4.391], [0.0, 4.424, -4.391], [-4.346, 7.088, -4.391], [-4.346, 4.424, -4.391], [-4.346, 14.177, -4.391], [-4.346, 11.513, -4.391], [-2.173, 3.544, -3.136], [2.173, 7.968, -3.136], [-2.173, 10.633, -3.136], [-2.173, 7.968, -3.136], [-6.519, 10.633, -3.136], [-6.519, 7.968, -3.136], [2.173, 7.088, -0.627], [2.173, 4.424, -0.627], [-2.173, 7.088, -0.627], [-2.173, 4.424, -0.627], [-6.519, 7.088, -0.627], [-2.173, 11.513, -0.627], [0.0, 3.544, 0.627], [0.0, 0.879, 0.627], [0.0, 10.633, 0.627], [0.0, 7.968, 0.627], [-4.346, 10.633, 0.627], [-4.346, 7.968, 0.627], [-4.346, 14.177, 3.136], [-4.346, 11.513, 3.136], [0.0, 7.088, 3.136], [0.0, 4.424, 3.136], [-4.346, 7.088, 3.136], [-4.346, 4.424, 3.136], [-6.519, 10.633, 4.391], [-6.519, 7.968, 4.391], [-2.173, 3.544, 4.391], [2.173, 7.968, 4.391], [-2.173, 10.633, 4.391], [-2.173, 7.968, 4.391], [-6.436, 7.049, 6.91], [-2.276, 11.475, 6.994], [2.193, 6.996, 6.894], [2.269, 4.372, 6.879], [-2.175, 7.071, 6.848], [-2.329, 4.402, 6.907], [-0.134, 10.314, 7.9], [-0.044, 3.525, 7.847], [-4.269, 8.094, 8.052], [0.035, 0.897, 8.0], [-0.019, 7.726, 8.229], [-4.422, 10.799, 8.653], [-3.513, 7.276, 10.427], [0.749, 4.013, 10.334], [-0.344, 6.393, 10.626], [0.2, 1.157, 10.666], [-4.839, 12.577, 10.698], [-1.813, 9.549, 11.019], [-2.67, 4.651, 11.053], [-5.738, 9.004, 11.175], [1.684, 8.331, 11.38], [-5.847, 5.47, 11.347], [-3.351, 13.224, 12.803], [-0.193, 9.213, 12.896], [-5.106, 7.238, 12.858], [0.482, 4.143, 12.895], [-2.647, 8.212, 12.944], [-2.003, 3.154, 12.93], [2.912, 5.16, 12.952], [-4.113, 4.761, 13.146], [-2.283, 10.797, 13.175], [-7.236, 8.779, 13.205], [-1.63, 5.749, 13.166], [0.842, 6.756, 13.184], [3.317, 7.796, 13.232], [-4.764, 9.828, 13.253], [-5.961, 5.653, 14.869], [-0.986, 7.679, 14.87], [-3.473, 6.66, 14.888], [-4.092, 11.745, 14.888], [-0.355, 2.622, 14.903], [2.101, 3.639, 14.908], [1.484, 8.705, 14.921], [-0.613, 10.331, 15.241], [-0.001, 5.251, 15.245], [-8.055, 7.277, 15.247], [-5.582, 8.286, 15.269], [-3.096, 9.3, 15.275], [-2.471, 4.235, 15.268], [2.485, 6.27, 15.283], [-4.279, 5.097, 17.028], [-1.166, 1.05, 17.034], [-2.404, 11.169, 17.028], [0.689, 7.117, 17.035], [-4.892, 10.157, 17.031], [-1.794, 6.111, 17.03], [-7.38, 9.15, 17.048], [-3.275, 2.643, 17.356], [-4.507, 12.766, 17.356], [-1.406, 8.721, 17.351], [1.696, 4.668, 17.358], [-3.89, 7.701, 17.351], [-0.786, 3.652, 17.351], [-6.378, 6.693, 17.352], [-0.737, 10.615, 19.104], [2.365, 6.572, 19.101], [-3.217, 9.6, 19.104], [-0.116, 5.553, 19.108], [-5.702, 8.587, 19.103], [-2.599, 4.539, 19.105], [-8.184, 7.575, 19.105], [0.263, 8.176, 19.464], [-5.323, 11.204, 19.445], [-2.223, 7.156, 19.46], [0.882, 3.106, 19.462], [-4.703, 6.138, 19.458], [-1.602, 2.093, 19.456], [-2.836, 12.215, 19.456], [-1.548, 9.05, 21.217], [1.552, 5.003, 21.207], [-4.029, 8.029, 21.205], [-0.931, 3.988, 21.211], [-6.512, 7.025, 21.208], [-3.411, 2.972, 21.214], [-4.649, 13.098, 21.197], [-0.541, 6.601, 21.544], [-6.134, 9.641, 21.53], [-3.027, 5.581, 21.536], [0.077, 1.532, 21.531], [-5.505, 4.574, 21.536], [1.938, 7.609, 21.527], [-3.65, 10.644, 21.535]]}}, {"contact_face": "(0001)", "contact_strains_percent": [3.9, -2.1], "area_angstrom2": 92.4, "formula": "Cd36Os98Se41", "electron_barrier_eV": -0.45, "hole_barrier_eV": 1.87, "interface_energy_J_per_m2": 1.95, "depth_of_the_deepest_atom_whose_bonding_differs_from_the_bulks_angstrom": 4.2, "k_mesh": [4, 2, 1], "largest_force_eV_per_angstrom": 0.078, "relaxation_settled": true, "thickest_mixed_layer_angstrom": 0.0, "contact_atoms": 98, "contact_atoms_over_3.6_angstrom_from_the_semiconductors": 70, "structure_from_the_learned_potential": {"lattice_angstrom": [[0.0, 7.089, 0.0], [-13.038, 0.0, 0.0], [-0.441, 0.056, 38.767]], "species": ["Os", "Os", "Os", "Os", "Os", "Os", "Os", "Os", "Os", "Os", "Os", "Os", "Os", "Os", "Os", "Os", "Os", "Os", "Os", "Os", "Os", "Os", "Os", "Os", "Os", "Os", "Os", "Os", "Se", "Se", "Se", "Se", "Se", "Cd", "Cd", "Cd", "Cd", "Se", "Cd", "Se", "Se", "Cd", "Cd", "Se", "Cd", "Se", "Cd", "Se", "Cd", "Se", "Cd", "Se", "Cd", "Se", "Cd", "Se", "Cd", "Se", "Cd", "Se", "Cd", "Se", "Cd", "Se", "Cd", "Se", "Cd", "Se", "Cd", "Se", "Cd", "Se", "Cd", "Se", "Cd", "Se", "Cd", "Se", "Cd", "Se", "Cd", "Se", "Cd", "Se", "Cd", "Se", "Cd", "Se", "Cd", "Se", "Cd", "Cd", "Se", "Se", "Se", "Cd", "Se", "Cd", "Cd", "Cd", "Se", "Se", "Se", "Se", "Se", "Os", "Os", "Os", "Os", "Os", "Os", "Os", "Os", "Os", "Os", "Os", "Os", "Os", "Os", "Os", "Os", "Os", "Os", "Os", "Os", "Os", "Os", "Os", "Os", "Os", "Os", "Os", "Os", "Os", "Os", "Os", "Os", "Os", "Os", "Os", "Os", "Os", "Os", "Os", "Os", "Os", "Os", "Os", "Os", "Os", "Os", "Os", "Os", "Os", "Os", "Os", "Os", "Os", "Os", "Os", "Os", "Os", "Os", "Os", "Os", "Os", "Os", "Os", "Os", "Os", "Os", "Os", "Os", "Os", "Os"], "cartesian_positions_angstrom": [[-11.273, 4.8, -15.002], [-7.548, 1.771, -14.992], [-0.114, 2.765, -14.995], [-5.69, 3.802, -14.986], [-8.503, 4.299, -14.987], [-1.047, 5.326, -14.991], [-2.898, 3.299, -14.986], [-3.824, 5.823, -14.967], [-12.215, 0.255, -14.976], [-10.348, 2.277, -14.973], [-4.763, 1.269, -14.958], [-9.404, 6.842, -14.96], [-6.628, 6.342, -14.939], [-1.953, 0.764, -14.936], [-12.517, 5.777, -12.941], [-1.337, 3.798, -12.91], [-9.714, 5.279, -12.902], [-7.009, 4.797, -12.897], [-4.173, 4.267, -12.89], [-8.793, 2.746, -12.894], [-6.044, 2.259, -12.885], [-11.646, 3.281, -12.894], [-3.25, 1.746, -12.88], [-10.697, 0.717, -12.882], [-5.029, 6.817, -12.866], [-2.345, 6.312, -12.859], [-7.896, 0.21, -12.788], [-0.395, 1.224, -12.785], [-0.168, 2.905, -10.945], [-7.52, 1.802, -10.911], [-8.259, 5.711, -10.896], [-12.092, -0.029, -10.906], [-3.482, 0.314, -10.833], [-5.583, 4.147, -10.548], [-10.205, 3.454, -10.556], [-2.75, 4.255, -10.544], [-2.269, 0.01, -8.235], [-10.783, 4.277, -8.16], [-10.989, 6.916, -8.234], [-6.439, 4.348, -8.09], [-2.117, 4.452, -8.05], [-6.585, 6.955, -7.914], [-8.643, 3.472, -6.832], [-8.826, 0.819, -6.988], [-4.268, 3.549, -6.829], [-4.393, 0.899, -6.921], [-12.965, 3.465, -6.857], [-13.106, 0.824, -6.98], [-4.346, 7.088, -4.391], [-4.346, 4.424, -4.391], [-13.038, 7.088, -4.391], [-13.038, 4.424, -4.391], [-8.692, 7.088, -4.391], [-8.692, 4.424, -4.391], [-6.519, 3.544, -3.136], [-6.519, 0.879, -3.136], [-2.173, 3.544, -3.136], [-2.173, 0.879, -3.136], [-10.865, 3.544, -3.136], [-10.865, 0.879, -3.136], [-2.173, 7.088, -0.627], [-2.173, 4.424, -0.627], [-10.865, 7.088, -0.627], [-10.865, 4.424, -0.627], [-6.519, 7.088, -0.627], [-6.519, 4.424, -0.627], [-4.346, 3.544, 0.627], [-4.346, 0.879, 0.627], [-13.038, 3.544, 0.627], [-13.038, 0.879, 0.627], [-8.692, 3.544, 0.627], [-8.692, 0.879, 0.627], [-13.038, 7.088, 3.136], [-13.038, 4.424, 3.136], [-8.692, 7.088, 3.136], [-8.692, 4.424, 3.136], [-4.346, 7.088, 3.136], [-4.346, 4.424, 3.136], [-2.173, 3.544, 4.391], [-2.173, 0.879, 4.391], [-10.865, 3.544, 4.391], [-10.865, 0.879, 4.391], [-6.519, 3.544, 4.391], [-6.519, 0.879, 4.391], [-10.856, 7.084, 6.837], [-10.738, 4.421, 6.949], [-6.54, 7.029, 6.888], [-6.429, 4.377, 6.929], [-2.206, 7.048, 6.845], [-2.18, 4.395, 6.936], [0.063, 3.363, 7.692], [-8.544, 3.475, 8.167], [-4.332, 0.794, 8.115], [-13.038, 0.798, 8.125], [-8.764, 0.84, 8.184], [-4.24, 3.414, 8.325], [-5.14, 4.432, 10.545], [-4.159, 6.917, 10.551], [-9.67, 0.711, 10.658], [-12.514, 0.977, 10.676], [-2.192, 2.204, 11.034], [-8.674, 4.232, 11.062], [-1.68, 5.473, 11.072], [-6.764, 0.894, 11.085], [-11.741, 4.745, 11.085], [-10.115, 5.345, 12.888], [-13.033, 5.898, 12.896], [-1.853, 3.814, 12.92], [-4.642, 4.338, 13.02], [-11.102, 0.821, 13.012], [-12.026, 3.286, 13.018], [-3.63, 1.789, 13.046], [-9.23, 2.799, 13.044], [-8.236, 0.296, 13.056], [-5.567, 6.886, 13.064], [-0.933, 1.325, 13.054], [-7.378, 4.834, 13.085], [-6.462, 2.312, 13.088], [-2.749, 6.371, 13.083], [-11.716, 4.877, 15.077], [-3.336, 3.358, 15.104], [-9.86, 6.878, 15.094], [-0.556, 2.858, 15.094], [-12.643, 0.298, 15.098], [-8.933, 4.367, 15.123], [-5.201, 1.324, 15.141], [-1.46, 5.375, 15.126], [-7.996, 1.832, 15.138], [-4.28, 5.873, 15.14], [-10.775, 2.329, 15.123], [-6.105, 3.869, 15.158], [-2.423, 0.825, 15.153], [-7.056, 6.386, 15.171], [-9.244, 2.837, 17.306], [-8.323, 0.302, 17.308], [-7.387, 4.855, 17.315], [-12.036, 3.344, 17.284], [-11.102, 0.806, 17.292], [-10.182, 5.364, 17.287], [-1.792, 3.847, 17.296], [-0.848, 1.319, 17.287], [-12.957, 5.869, 17.284], [-4.574, 4.35, 17.323], [-3.659, 1.828, 17.306], [-2.72, 6.374, 17.305], [-6.444, 2.328, 17.32], [-5.51, 6.882, 17.322], [-8.927, 4.37, 19.46], [-7.993, 1.835, 19.46], [-7.062, 6.394, 19.463], [-11.716, 4.872, 19.448], [-10.789, 2.34, 19.449], [-9.857, 6.898, 19.452], [-1.468, 5.381, 19.454], [-0.538, 2.847, 19.445], [-12.645, 0.316, 19.447], [-4.262, 5.888, 19.466], [-3.329, 3.353, 19.465], [-2.4, 0.824, 19.451], [-6.129, 3.863, 19.466], [-5.192, 1.329, 19.469], [-9.248, 2.83, 21.607], [-8.312, 0.299, 21.618], [-7.38, 4.865, 21.618], [-12.038, 3.332, 21.603], [-11.102, 0.806, 21.607], [-10.174, 5.369, 21.607], [-1.787, 3.845, 21.607], [-0.864, 1.308, 21.608], [-12.966, 5.875, 21.601], [-4.584, 4.355, 21.614], [-3.647, 1.816, 21.619], [-2.721, 6.385, 21.613], [-6.445, 2.325, 21.614], [-5.52, 6.883, 21.623]]}, "structure_relaxed_in_r2scan": {"lattice_angstrom": [[0.0, 7.089, 0.0], [-13.038, 0.0, 0.0], [-0.459, 0.065, 38.664]], "species": ["Os", "Os", "Os", "Os", "Os", "Os", "Os", "Os", "Os", "Os", "Os", "Os", "Os", "Os", "Os", "Os", "Os", "Os", "Os", "Os", "Os", "Os", "Os", "Os", "Os", "Os", "Os", "Os", "Se", "Se", "Se", "Se", "Se", "Cd", "Cd", "Cd", "Cd", "Se", "Cd", "Se", "Se", "Cd", "Cd", "Se", "Cd", "Se", "Cd", "Se", "Cd", "Se", "Cd", "Se", "Cd", "Se", "Cd", "Se", "Cd", "Se", "Cd", "Se", "Cd", "Se", "Cd", "Se", "Cd", "Se", "Cd", "Se", "Cd", "Se", "Cd", "Se", "Cd", "Se", "Cd", "Se", "Cd", "Se", "Cd", "Se", "Cd", "Se", "Cd", "Se", "Cd", "Se", "Cd", "Se", "Cd", "Se", "Cd", "Cd", "Se", "Se", "Se", "Cd", "Se", "Cd", "Cd", "Cd", "Se", "Se", "Se", "Se", "Se", "Os", "Os", "Os", "Os", "Os", "Os", "Os", "Os", "Os", "Os", "Os", "Os", "Os", "Os", "Os", "Os", "Os", "Os", "Os", "Os", "Os", "Os", "Os", "Os", "Os", "Os", "Os", "Os", "Os", "Os", "Os", "Os", "Os", "Os", "Os", "Os", "Os", "Os", "Os", "Os", "Os", "Os", "Os", "Os", "Os", "Os", "Os", "Os", "Os", "Os", "Os", "Os", "Os", "Os", "Os", "Os", "Os", "Os", "Os", "Os", "Os", "Os", "Os", "Os", "Os", "Os", "Os", "Os", "Os", "Os"], "cartesian_positions_angstrom": [[-11.265, 4.793, -14.965], [-7.537, 1.766, -14.966], [-0.092, 2.761, -14.957], [-5.678, 3.793, -14.951], [-8.478, 4.29, -14.953], [-1.022, 5.317, -14.949], [-2.873, 3.283, -14.952], [-3.812, 5.812, -14.933], [-12.193, 0.248, -14.943], [-10.329, 2.267, -14.913], [-4.754, 1.266, -14.917], [-9.4, 6.833, -14.936], [-6.606, 6.335, -14.913], [-1.925, 0.756, -14.9], [-12.506, 5.784, -12.92], [-1.323, 3.779, -12.889], [-9.707, 5.257, -12.902], [-6.984, 4.788, -12.884], [-4.165, 4.238, -12.882], [-8.768, 2.732, -12.851], [-6.051, 2.247, -12.869], [-11.64, 3.28, -12.866], [-3.219, 1.724, -12.862], [-10.681, 0.698, -12.855], [-5.005, 6.808, -12.848], [-2.338, 6.29, -12.852], [-7.905, 0.191, -12.752], [-0.381, 1.221, -12.711], [-0.16, 2.932, -10.9], [-7.455, 1.774, -10.841], [-8.221, 5.682, -10.871], [-12.061, -0.021, -10.865], [-3.489, 0.289, -10.814], [-5.568, 4.068, -10.53], [-10.199, 3.508, -10.548], [-2.737, 4.302, -10.543], [-2.352, 0.046, -8.201], [-10.779, 4.305, -8.118], [-11.035, 6.952, -8.239], [-6.43, 4.434, -8.06], [-2.136, 4.483, -8.009], [-6.703, 7.078, -8.242], [-8.606, 3.481, -6.866], [-8.863, 0.83, -6.968], [-4.287, 3.524, -6.847], [-4.52, 0.889, -6.934], [-12.98, 3.477, -6.897], [-13.16, 0.835, -6.954], [-4.346, 7.088, -4.391], [-4.346, 4.424, -4.391], [-13.038, 7.088, -4.391], [-13.038, 4.424, -4.391], [-8.692, 7.088, -4.391], [-8.692, 4.424, -4.391], [-6.519, 3.544, -3.136], [-6.519, 0.879, -3.136], [-2.173, 3.544, -3.136], [-2.173, 0.879, -3.136], [-10.865, 3.544, -3.136], [-10.865, 0.879, -3.136], [-2.173, 7.088, -0.627], [-2.173, 4.424, -0.627], [-10.865, 7.088, -0.627], [-10.865, 4.424, -0.627], [-6.519, 7.088, -0.627], [-6.519, 4.424, -0.627], [-4.346, 3.544, 0.627], [-4.346, 0.879, 0.627], [-13.038, 3.544, 0.627], [-13.038, 0.879, 0.627], [-8.692, 3.544, 0.627], [-8.692, 0.879, 0.627], [-13.038, 7.088, 3.136], [-13.038, 4.424, 3.136], [-8.692, 7.088, 3.136], [-8.692, 4.424, 3.136], [-4.346, 7.088, 3.136], [-4.346, 4.424, 3.136], [-2.173, 3.544, 4.391], [-2.173, 0.879, 4.391], [-10.865, 3.544, 4.391], [-10.865, 0.879, 4.391], [-6.519, 3.544, 4.391], [-6.519, 0.879, 4.391], [-10.843, 7.11, 6.876], [-10.69, 4.444, 6.928], [-6.539, 7.019, 6.925], [-6.398, 4.373, 6.902], [-2.201, 7.064, 6.879], [-2.157, 4.406, 6.908], [0.102, 3.422, 7.681], [-8.486, 3.529, 8.251], [-4.331, 0.797, 8.111], [-13.031, 0.859, 8.111], [-8.745, 0.874, 8.187], [-4.177, 3.418, 8.379], [-5.203, 4.415, 10.484], [-4.194, 6.861, 10.572], [-9.671, 0.628, 10.688], [-12.523, 0.956, 10.695], [-2.215, 2.195, 11.057], [-8.648, 4.201, 11.064], [-1.699, 5.47, 11.076], [-6.751, 0.898, 11.115], [-11.738, 4.741, 11.095], [-10.091, 5.348, 12.866], [-13.059, 5.903, 12.874], [-1.88, 3.8, 12.946], [-4.655, 4.326, 13.031], [-11.124, 0.809, 13.036], [-12.033, 3.289, 13.042], [-3.649, 1.788, 13.08], [-9.237, 2.795, 13.07], [-8.239, 0.299, 13.087], [-5.575, 6.894, 13.1], [-0.93, 1.331, 13.08], [-7.403, 4.824, 13.108], [-6.451, 2.306, 13.122], [-2.756, 6.37, 13.092], [-11.724, 4.874, 15.084], [-3.354, 3.359, 15.121], [-9.865, 6.87, 15.092], [-0.549, 2.864, 15.1], [-12.652, 0.288, 15.094], [-8.94, 4.365, 15.129], [-5.2, 1.322, 15.167], [-1.469, 5.378, 15.133], [-7.996, 1.835, 15.154], [-4.268, 5.873, 15.14], [-10.787, 2.331, 15.124], [-6.115, 3.868, 15.162], [-2.417, 0.827, 15.157], [-7.066, 6.384, 15.176], [-9.254, 2.832, 17.276], [-8.336, 0.301, 17.284], [-7.397, 4.851, 17.28], [-12.037, 3.341, 17.272], [-11.108, 0.807, 17.251], [-10.189, 5.366, 17.248], [-1.793, 3.844, 17.27], [-0.849, 1.32, 17.266], [-12.965, 5.871, 17.245], [-4.579, 4.349, 17.29], [-3.656, 1.824, 17.276], [-2.719, 6.375, 17.268], [-6.45, 2.329, 17.289], [-5.508, 6.878, 17.281], [-8.917, 4.373, 19.437], [-7.988, 1.838, 19.423], [-7.052, 6.398, 19.431], [-11.709, 4.876, 19.425], [-10.781, 2.344, 19.427], [-9.855, 6.9, 19.42], [-1.461, 5.383, 19.433], [-0.529, 2.851, 19.404], [-12.637, 0.317, 19.409], [-4.252, 5.888, 19.428], [-3.323, 3.357, 19.439], [-2.39, 0.825, 19.421], [-6.12, 3.866, 19.441], [-5.182, 1.331, 19.44], [-9.25, 2.832, 21.586], [-8.318, 0.298, 21.591], [-7.379, 4.869, 21.584], [-12.044, 3.337, 21.577], [-11.111, 0.81, 21.57], [-10.177, 5.363, 21.579], [-1.785, 3.848, 21.58], [-0.863, 1.309, 21.588], [-12.965, 5.881, 21.565], [-4.587, 4.354, 21.596], [-3.651, 1.814, 21.59], [-2.721, 6.382, 21.591], [-6.454, 2.325, 21.585], [-5.518, 6.884, 21.587]]}}], "notes_on_the_results": {"notes": ["in cells 1 and 2 the two interfaces together are rich in the semiconductor's anions, as the search could choose among a face's endings and add atoms; a real contact with fewer to draw on could have another barrier", "at electron barriers under 0.16 eV the Fermi level is inside r²SCAN's own conduction band, whose electrons may hold the barrier up", "the search could add or remove atoms at the chemical potentials given, as if from a reservoir, and the interface energy includes what that gained; had the two crystals been their only source, with pure elements left over, the same cells would give 2.49 J/m², or less if those elements reacted in turn", "the calculated gap is 0.2 to 0.4 eV narrower than the measured one"]}, "run_times": ["structure search with the learned potential PET-MAD, 4 runs (113 to 181 atoms): 461 to 1,059 s each on 16 vCPUs (AMD EPYC, Intel Xeon).", "r²SCAN relaxation in our DFT code, 2 runs (175 atoms): 583 to 680 s each on 16 vCPUs (AMD EPYC).", "r²SCAN single point in our DFT code (175 atoms): 444 s on 60 vCPUs (AMD EPYC).", "r²SCAN single point in our DFT code (175 atoms): 363 s on 60 vCPUs (Intel Xeon)."]}